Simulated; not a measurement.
{"property": "adsorption energy", "adsorbate": "Ti(OtBu)4", "adsorbate_name": "tetrakis(tert-butoxo)titanium", "adsorbate_formula": "C16H36O4Ti", "surface": "α-cristobalite SiO₂(101) with 4.9 single silanols per nm²", "series": ["Adsorption of compounds of Ti on α-cristobalite SiO₂(101) with 4.9 single silanols per nm², changing the ligands", "Adsorption of Ti(OtBu)4 on the metals, nitrides and oxides that meet in selective deposition, changing the surface"], "definition": "The energy of the slab with one adsorbate, less those of the relaxed clean slab and the free adsorbate, so that a negative one means binding. It has no zero-point, thermal or spin–orbit term.", "method": "Plane-wave PAW DFT, with a dipole correction and Gaussian smearing of 0.01 eV, extrapolated to none. r²SCAN+rVV10 relaxed the slabs at a cutoff of 570 eV with the Γ point. rev-vdW-DF2, RPBE-D3, HSE06-D3 and ωB97M-V are self-consistent single points on those structures, at 510 eV (570 for ωB97M-V). D3 is the dftd3 library's, with zero damping for RPBE and Becke–Johnson damping for HSE06. The free adsorbate is in a box, at Γ, relaxed from a conformer that the learned potential OrbMol chose. The DFT code's cutoffs are the middle of a smooth edge, and its single points have its search for lower electronic states. The slab's runs have no spin, and that with the adsorbate was tested for a magnetic state.", "slab": "The slab was cut from the bulk crystal, with two sheets of tetrahedra. Its lowest layers are held at the bulk's places, and their cut bonds are capped with H. Its top was annealed with the learned potential PET-MAD-S 1.6, and r²SCAN+rVV10 then chose among several forms. Its cell has 64 O, 32 Si and 16 H, and one adsorbate on one side, which is 0.61 per nm².", "search": "The learned potential PET-MAD with D3 and another learned potential proposed poses from 240 starts and 48 further moves. DFT took a few steps in 10 trials, and went on to relax 4. The search was for the whole molecule, and didn't look for its reactions, whose products may lie much lower. Starts were put in contact, so a barrier may lie between the gas and a structure here.", "known_errors": "Against 14 measured energies of small molecules on hydroxylated silica, r²SCAN+rVV10 failed our check. It missed them by 0.51 eV on average (95% of their mean), mostly binding too strongly, and changes between like cases by 0.30 eV (326%). The other methods' errors in the energies were 83% in rev-vdW-DF2, 78% in RPBE-D3, 101% in HSE06-D3 and 93% in ωB97M-V. All but one of those cases set a powder against the best site of a small patch of glass, which has deep hollows and strained Si. They leave out additions across a Si–O bond, by a rule made after the first results. On quartz, the one crystal, r²SCAN+rVV10's error was 5%. None of those adsorbates had Ti. In 76 adsorptions of molecules on silicon and, less often, its oxide and nitride, mostly weak ones, the mean differences from our values corrected to CCSD(T) were 8% (0.05 eV) for r²SCAN+rVV10, 10% for rev-vdW-DF2, 12% for ωB97M-V, 15% for RPBE-D3 and 17% for HSE06-D3. In 70 random cases, two searches that were at least as thorough as this one differed by over 0.05 eV in five (by up to 1.2 eV, or about 50%), and in a sixth only one of them found a minimum with the molecule whole. So a lower structure is missed in a few per cent or more. In 25 cases, 1.3 to 2 times the area moved the energy by 0.02 eV on average (1%), and 0.19 at most. In 27 cases on nine crystalline faces, a slab half as thick again moved it by 0.01 eV on average (1%) and 0.08 at most, but on rutile TiO₂(110) the thickness moved it by up to 0.3 eV (12%).", "adsorption_energy_eV": {"r²SCAN+rVV10": -1.34, "rev-vdW-DF2": -1.21, "RPBE-D3": -1.27, "HSE06-D3": -1.39, "ωB97M-V": -1.36}, "agreement": "The 5 functionals agree on the sign. They span 0.18 eV, or 13% of r²SCAN+rVV10's value.", "log10_of_the_desorption_rate_per_s": {"about": "Only an estimate, which takes the binding energy for the barrier. Its prefactor of 1e16 per second is assumed, and could be off by two or three powers of ten. Each 0.1 eV of error in the energy is about another, and r²SCAN+rVV10 mostly binds too strongly, so the true rate is probably higher, and may lie outside the range. A reaction may come first.", "150 °C": {"r²SCAN+rVV10": 0, "range_over_the_functionals": [-1, 2]}, "300 °C": {"r²SCAN+rVV10": 4, "range_over_the_functionals": [4, 5]}}, "in_r²SCAN+rVV10": {"geometry": {"about": "A bond here is a distance within 0.4 Å of the sum of two covalent radii, or 0.3 Å with H.", "binding": "No atom of it is within bonding distance of the surface. It accepts 2 hydrogen bonds.", "hydrogen_bonds_ang": [{"surface O–H···O": 1.68}, {"surface O–H···O": 1.8}], "height_of_its_lowest_C_over_the_outermost_O_ang": 1.12, "its_most_changed_bonds_free_and_adsorbed_ang": {"Ti–O": [[1.801, 1.837], [1.814, 1.847], [1.803, 1.775], [1.799, 1.792]], "C–O": [[1.42, 1.455], [1.421, 1.451], [1.421, 1.428], [1.421, 1.427]]}, "largest_move_in_the_slab_but_for_H_ang": {"O": 0.36}, "shortest_distance_to_its_periodic_images_ang": 4.06}, "parts_of_the_energy_eV": {"straining_the_slab": 0.24, "straining_the_adsorbate": 0.14, "between_its_periodic_images_without_the_slab": -0.02, "joining_the_two_in_those_shapes": -1.7}, "rVV10's_term_within_the_whole_eV": -0.63, "bader_charges_e": {"net_on_the_adsorbate's_atoms": 0.09, "at_its_closest_bonds_before_and_after": {"surface H (which had bonds to 1 O)": [0.62, 0.66], "adsorbate O (which had bonds to 1 C and 1 Ti)": [-1.16, -1.16]}}, "dipole_of_the_free_adsorbate_debye": 1.63, "shift_of_the_vacuum_level_on_adsorption_eV": -1.13, "other_relaxed_structures": [{"binding": "No atom of it is within bonding distance of the surface. It accepts 2 hydrogen bonds.", "energy_from_the_same_zero_eV": -1.31}], "structure": {"about": "In Å, from the slab's nearest atom, with z along the outward normal.", "cell_ang": [[12.857, 0.0, 0.0], [-2.052, 12.692, 0.0], [0.0, 0.0, 32.0]], "adsorbate": ["Ti 1.33 0.30 2.67", "C 1.12 0.05 6.23", "C 0.27 1.08 5.51", "C -1.22 0.83 5.74", "C 0.64 2.49 5.97", "O 0.52 0.99 4.11", "H 0.88 -0.96 5.88", "H 2.18 0.23 6.04", "H 0.95 0.09 7.31", "H -1.81 1.55 5.17", "H -1.50 -0.17 5.43", "H -1.46 0.95 6.80", "H 1.69 2.70 5.78", "H 0.45 2.60 7.04", "H 0.03 3.23 5.44", "C 3.23 -3.12 2.80", "C 3.69 -1.74 3.25", "C 4.78 -1.20 2.34", "C 4.17 -1.77 4.70", "O 2.57 -0.86 3.19", "H 2.83 -3.08 1.78", "H 4.06 -3.82 2.81", "H 2.45 -3.50 3.47", "H 4.43 -1.12 1.31", "H 5.65 -1.86 2.36", "H 5.09 -0.21 2.67", "H 5.03 -2.43 4.80", "H 4.46 -0.77 5.02", "H 3.37 -2.14 5.36", "C 3.64 2.72 3.18", "C 2.66 2.93 2.03", "C 3.38 3.48 0.82", "C 1.50 3.83 2.44", "O 2.11 1.62 1.68", "H 4.07 3.68 3.49", "H 3.14 2.28 4.05", "H 4.45 2.06 2.88", "H 2.70 3.54 -0.04", "H 4.24 2.87 0.55", "H 3.74 4.49 1.02", "H 0.82 3.97 1.60", "H 0.95 3.40 3.27", "H 1.89 4.81 2.74", "C -0.74 -2.18 3.15", "C -1.05 -1.40 1.88", "C -2.27 -0.51 2.03", "C -1.22 -2.36 0.71", "O 0.09 -0.54 1.59", "H 0.14 -2.80 3.01", "H -0.56 -1.50 3.98", "H -1.59 -2.82 3.41", "H -3.16 -1.11 2.21", "H -2.43 0.07 1.12", "H -2.14 0.18 2.87", "H -1.99 -3.10 0.94", "H -0.28 -2.89 0.51", "H -1.53 -1.84 -0.20"], "nearest_atoms_of_the_slab": ["H 0.00 0.00 0.00", "H 2.99 0.87 0.29", "H 3.47 -2.00 -0.67", "O -0.43 3.53 -0.47", "O 3.43 0.39 -0.44", "O 4.94 2.14 -1.80", "H -0.18 2.60 -0.44", "O -0.47 -4.21 -1.79", "O -0.06 0.43 -0.89", "O -1.69 -0.83 -2.65", "O 2.35 2.04 -2.23", "O 3.70 -2.93 -0.77", "Si -0.17 -0.41 -2.27", "H 6.45 -3.05 -0.14", "O 1.17 5.30 -1.78", "O 0.64 -1.82 -2.23", "Si 3.65 1.16 -1.84", "O 5.32 6.52 -0.72", "O -2.07 -5.89 -0.42", "O -4.16 -0.97 -1.77", "O 7.26 -2.55 -0.31", "O 3.67 5.53 -2.52", "Si 0.53 -3.36 -2.74", "Si -0.10 4.30 -1.88", "Si -3.16 -0.19 -2.77", "Si -1.76 -5.18 -1.86", "O -3.06 -4.29 -2.22", "H 6.20 6.77 -0.41"]}}, "orbital_levels_from_the_vacuum_eV": {"about": "A thin slab's edges differ from a thick crystal's, and may be those of either face. An empty level within 1.2 eV of the vacuum is left out.", "r²SCAN+rVV10": {"clean_slab_over_the_whole_zone": {"highest_filled": -8.31, "lowest_empty": -1.59}, "free_adsorbate": {"highest_filled": -6.09, "lowest_empty": -1.42}, "with_the_adsorbate_on_the_mesh": {"highest_filled": -6.26, "lowest_empty": -1.74, "shares_of_those_on_the_adsorbate": [0.98, 0.99]}}, "HSE06": {"clean_slab_over_the_whole_zone": {"highest_filled": -9.17, "lowest_empty": -1.4}, "free_adsorbate": {"highest_filled": -6.88}, "with_the_adsorbate_on_the_mesh": {"highest_filled": -7.04, "lowest_empty": -1.26, "shares_of_those_on_the_adsorbate": [0.98, 0.99]}}}, "runs_below": "They are those on the slab with its adsorbate, and any that ran out of memory. The references' had like inputs, and are left out with their warnings. The first steps were stopped after six on purpose, which the DFT code can call a failure.", "run_times": ["relaxations with a learned potential, and not DFT (169 atoms): 81 s on one shared H100.", "search for poses with the learned potential PET-MAD-S 1.6.0 and D3 (169 atoms): 2,619 s on 16 vCPUs (Intel Xeon).", "r²SCAN+rVV10 first steps from several poses in the DFT code, 3 runs (169 atoms): 149 to 636 s each on 8 vCPUs (AMD EPYC).", "r²SCAN+rVV10 relaxation, 4 runs (169 atoms): 154 to 394 s each on 8 vCPUs (AMD EPYC).", "run in the DFT code that needed more memory, 2 runs: 148 to 231 s each on 8 vCPUs (AMD EPYC).", "r²SCAN+rVV10 single point, 2 runs (169 atoms): 157 to 235 s each on 16 vCPUs (AMD EPYC).", "rev-vdW-DF2 and RPBE single points (169 atoms): 67 s on 8 vCPUs (AMD EPYC).", "HSE06 single point (169 atoms): 19 s on one H200.", "ωB97M-V single point (169 atoms): 27 s on one H200."]}